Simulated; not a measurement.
{"formula": "MgPd5Cu4", "space_group": "P4/mmm", "property": "Bader charges", "method": {"name": "r²SCAN, with Bader's analysis of the density", "program": "our DFT code", "known_error": "In our tests on over 100 crystals, our DFT code's and VASP's mean charges of an element differed by 0.01 e in the median, and by about 0.3 e at most, in perchlorates, where our DFT code's match a calculation with all the electrons."}, "notes": ["Sites are numbered by element in the order of the structure's list, and are given only where an element's atoms differ by 0.05 e or more.", "A Bader charge is not an oxidation state: in a salt it's usually smaller, and in an alloy it also counts how the atoms share the space.", "Our own script averages the atoms' charges, and gives any maximum of the density on a bond between two like atoms of a non-metal or metalloid to those atoms.", "Electrons between the atoms, as in an electride, count as an atom's unless the density has a maximum there."], "values": {"mean_charges_e": {"Mg": 1.59, "Pd": -0.51, "Cu": 0.23}, "charges_of_unlike_sites_e": {"Pd1": -0.26, "Pd2": -0.87, "Pd3": -0.27}, "mean_basin_volumes_Å3": {"Mg": 5.3, "Pd": 17.4, "Cu": 11.1}}, "structure": {"cell": {"a": 3.032, "c": 14.838}, "sites": [["Mg", "1a", 0, 0, 0], ["Pd", "1d", 0.5, 0.5, 0.5], ["Pd", "2h", 0.5, 0.5, 0.1083], ["Pd", "2h", 0.5, 0.5, 0.3043], ["Cu", "2g", 0, 0, 0.2084], ["Cu", "2g", 0, 0, 0.4025]], "relaxed_in": "r²SCAN", "starting_structure": "a calculated one from the Alexandria database"}, "ground_state": {"method": "r²SCAN", "program": "our DFT code", "energy_above_hull_meV_per_atom": 16, "magnetic_order": "none"}, "run_times": {"this_property": ["Our DFT code, r²SCAN single point with Bader charges (10 atoms, 676 k-points): 40 s on 4 vCPUs (AMD EPYC)."]}}